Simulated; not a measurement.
{"subject": "Segregation of S in place of Si to the Σ11 (113)[1-10] symmetric tilt boundary of CoSi2 (fluorite)", "series": ["Guests in place of Si at the Σ11 (113)[1-10] symmetric tilt boundary of CoSi2 (fluorite), in which the guest changes", "S in place of Si at the grain boundaries of CoSi2 (fluorite), in which the boundary changes"], "method": "Plane-wave PAW r²SCAN, at a cutoff of 510 eV, with no spin–orbit coupling, zero-point energy or entropy. The periodic cell has 180 sites and one guest for every 0.94 nm² of the boundary, 8.4 Å from its images. Its size is fixed, and its second boundary, whose atoms are held, is 12.1 Å away. The learned potential PET-MAD proposed forms at the boundary from 94 starts. r²SCAN relaxed 9 of those forms, mostly the likeliest to be lowest. The perfect crystal, in a cell of 96 sites, was searched likewise. Throughout, the perfect crystal included, the guest replaces one Si atom. It may prefer another sort of site, which isn't compared here. A guest beside a vacancy wasn't tried, and a large one may lie lower there. Relaxations ran to 0.015 eV/Å, looser than the program's default, on 4 k-points with a Gaussian smearing of 0.25 eV. Each energy is a single point on 25 k-points, at a smearing of 0.15 eV, with a search for lower electronic states, extrapolated to no smearing. In those the program solves a few k-points and interpolates to the rest, which isn't its default, and the search's trials take a coarser mesh. The other cells' meshes are about as dense. The other methods are such single points on r²SCAN's lowest structures, scaled to their own volume of CoSi2: PBEsol (390 eV, lengths × 0.9993) and RPBE (390 eV, lengths × 1.0144). Neighbours are an element's atoms up to 1.25 times as far as its nearest. A Bader charge is left out where the program warned that the basins are ill-defined. A segregation energy is a form's energy less that of the guest's lowest form in the perfect crystal, so a negative one means that the boundary binds it. Whether the guest would dissolve or precipitate isn't tested.", "known_errors": "In our tests on 6 cases in conducting compounds, twice the area moved the lowest segregation energy by 0.03 eV on average (3% of the mean size, and at most 0.05 eV), and the change in the work of separation by 0.02 eV on average (2% of the mean size, and at most 0.03 eV). Harder searches on other potentials found a form over 0.05 eV lower, in the bulk or at the boundary, in 1 of 20 random cases, and on the faces in 1 of 20. The wider cells were of NiAl, RuAl and TiN, the searches were in those, ZrN and TaN, and neither had a silicide or an antisite. ", "lab_check": "Too few measurements could be compared to pass or fail our segregation energies in conducting compounds. Against the only one, a loosely measured free energy in NiAl, r²SCAN bound the guest too strongly, by 438% of the measured size.", "clean_boundary": {"method": "r²SCAN", "crystal": "fluorite", "sigma": 11, "disorientation_deg": 50.48, "energy_J_m2": 1.024, "excess_volume_A": 0.06, "work_of_separation_J_m2": 3.26, "roomiest_hole_radius_A": 2.29, "roomiest_hole_radius_in_the_bulk_A": 2.3, "repeat_in_coincidence_cells": 2, "found_by": "A search of 2,272 trials on interatomic potentials, ranked by the learned PET-MAD, varied the grains' slide, the boundary's number of atoms and its repeat, at the crystal's composition. r²SCAN relaxed the lowest candidates, and this is the lowest of those that ended soundly, or the simplest that ties with it."}, "in_the_perfect_crystal": [{"form": "in place of Si", "r²SCAN": {"site_without_the_guest": {"neighbours": "4 Co at a mean 2.30 Å and 6 Si at a mean 2.66 Å", "Voronoi_volume_A3": 13.5}, "guest_to_neighbours_A": {"Co": [2.2, 2.2, 2.2, 2.2], "Si": [2.74, 2.74, 2.75, 2.75, 2.75, 2.76]}, "guest_Voronoi_volume_A3": 13.4, "largest_move_of_the_host_A": 0.11, "guest_Bader_charge_e": -0.65}}], "at_the_boundary": [{"form": "in place of Si, 1.1 Å from the plane", "such_places_per_nm2": 2.13, "r²SCAN": {"site_without_the_guest": {"neighbours": "3 Co at a mean 2.28 Å and 4 Si at a mean 2.46 Å", "Voronoi_volume_A3": 13.2}, "guest_to_neighbours_A": {"Co": [2.15, 2.15, 2.31], "Si": [2.17, 2.56, 2.63, 2.66]}, "guest_Voronoi_volume_A3": 13.4, "largest_move_of_the_host_A": 0.14, "guest_Bader_charge_e": -1.05, "segregation_energy_eV": -0.36}}, {"form": "in place of Si, 1.1 Å from the plane", "such_places_per_nm2": 2.13, "r²SCAN": {"site_without_the_guest": {"neighbours": "3 Co at a mean 2.26 Å and 6 Si at a mean 2.54 Å", "Voronoi_volume_A3": 12.7}, "guest_to_neighbours_A": {"Co": [2.15, 2.15, 2.31], "Si": [2.18, 2.51, 2.6, 2.66]}, "guest_Voronoi_volume_A3": 12.9, "largest_move_of_the_host_A": 0.16, "guest_Bader_charge_e": -1.07, "segregation_energy_eV": -0.35}}, {"form": "in place of Si, 0.9 Å from the plane", "such_places_per_nm2": 2.13, "r²SCAN": {"site_without_the_guest": {"neighbours": "3 Co at a mean 2.32 Å and 6 Si at a mean 2.57 Å", "Voronoi_volume_A3": 13.5}, "guest_off_that_site_A": 0.9, "guest_to_neighbours_A": {"Si": [2.17, 2.45, 2.51, 2.56], "Co": [2.19, 2.2]}, "guest_Voronoi_volume_A3": 14.4, "largest_move_of_the_host_A": 0.2, "guest_Bader_charge_e": -1.17, "segregation_energy_eV": -0.35}}, {"form": "in place of Si, on the plane (the roomiest site)", "such_places_per_nm2": 2.13, "r²SCAN": {"site_without_the_guest": {"neighbours": "4 Co at a mean 2.33 Å and 6 Si at a mean 2.74 Å", "Voronoi_volume_A3": 14.8}, "guest_to_neighbours_A": {"Co": [2.25, 2.26, 2.28, 2.33], "Si": [2.59, 2.81, 2.93, 2.94, 2.98, 3.0]}, "guest_Voronoi_volume_A3": 15.3, "largest_move_of_the_host_A": 0.14, "segregation_energy_eV": -0.14}}, {"form": "in place of Si, on the plane", "such_places_per_nm2": 2.13, "r²SCAN": {"site_without_the_guest": {"neighbours": "4 Co at a mean 2.33 Å and 6 Si at a mean 2.73 Å", "Voronoi_volume_A3": 14.7}, "guest_to_neighbours_A": {"Co": [2.22, 2.25, 2.28, 2.36], "Si": [2.57, 2.81, 2.91, 2.94, 2.97, 3.0]}, "guest_Voronoi_volume_A3": 15.2, "largest_move_of_the_host_A": 0.12, "segregation_energy_eV": -0.12}}, {"form": "in place of Si, 1.1 Å from the plane (the tightest site)", "such_places_per_nm2": 2.13, "r²SCAN": {"site_without_the_guest": {"neighbours": "4 Co at a mean 2.34 Å and 6 Si at a mean 2.54 Å", "Voronoi_volume_A3": 12.1}, "guest_to_neighbours_A": {"Si": [2.2, 2.39, 2.51], "Co": [2.2, 2.21, 2.3]}, "guest_Voronoi_volume_A3": 12.5, "largest_move_of_the_host_A": 0.17, "guest_Bader_charge_e": -1.16, "segregation_energy_eV": 0.05}}], "lowest_form": {"segregation_energy_eV": {"r²SCAN": -0.36, "PBEsol": -0.38, "RPBE": -0.36}, "agreement": "The methods agree on the sign. In r²SCAN, PBEsol and RPBE the boundary binds the guest. They span 0.02 eV, or 5% of the largest."}, "cohesion": {"method": "The cell is parted at the weakest cut that was found for the clean boundary (others may be as weak) by 13 Å of vacuum, with a dipole correction, and relaxed. The change in the work of separation is the guest's energy on the faces less that in its lowest form at the boundary (Rice and Wang's measure), so a positive one strengthens it and a negative one embrittles it. This is ideal brittle parting, with no plasticity, and it matters only as far as the guest gathers there. r²SCAN relaxed 6 of the potential's forms on the faces.", "lab_check": "Too few measurements could be compared to pass or fail our changes to cohesion in conducting compounds. r²SCAN had the right sign for 0 of 2 guests that mechanical tests find to strengthen NiAl's boundaries, or for 2 of 2 with the guest left where the cut finds it. No other compound was checked.", "doubts": ["Some of these results are doubtful; see the notes after them."], "with_the_guest_in_its_lowest_form_on_or_just_under_either_face": {"form": "in place of Si, 0.2 Å beyond the outermost plane of a face that ends in Co and Si", "r²SCAN": {"site_without_the_guest": {"neighbours": "2 Co at a mean 2.34 Å and 3 Si at a mean 2.51 Å"}, "guest_off_that_site_A": 0.54, "guest_to_neighbours_A": {"Co": [2.22, 2.34], "Si": [2.29]}, "largest_move_of_the_host_A": 0.42, "guest_Bader_charge_e": -0.87, "change_in_work_function_eV": -0.06, "segregation_energy_eV": -2.23}, "change_in_work_of_separation_eV_per_guest": {"r²SCAN": -1.86, "PBEsol": -1.65, "RPBE": -1.76}, "at_this_coverage": {"r²SCAN": {"J_m2": -0.32, "percent_of_the_clean_work": -9.8}}, "agreement": "The methods agree on the sign. In r²SCAN, PBEsol and RPBE it lowers the work of separation of the boundary. They span 0.21 eV, or 11% of the largest."}, "with_the_guest_left_where_that_cut_finds_it": {"form": "in place of Si, in the outermost plane of a face that ends in Co and Si", "r²SCAN": {"site_without_the_guest": {"neighbours": "3 Co at a mean 2.33 Å and 4 Si at a mean 2.59 Å"}, "guest_off_that_site_A": 0.76, "guest_to_neighbours_A": {"Co": [2.23, 2.32, 2.32], "Si": [2.27]}, "largest_move_of_the_host_A": 0.73, "guest_Bader_charge_e": -0.92, "change_in_work_function_eV": -0.16, "segregation_energy_eV": -1.96}, "change_in_work_of_separation_eV_per_guest": {"r²SCAN": -1.59, "PBEsol": -1.35, "RPBE": -1.46}, "at_this_coverage": {"r²SCAN": {"J_m2": -0.27, "percent_of_the_clean_work": -8.3}}, "agreement": "The methods agree on the sign. In r²SCAN, PBEsol and RPBE it lowers the work of this parting, which isn't the easiest. They span 0.24 eV, or 15% of the largest."}, "notes_on_the_results": {"doubts": ["In r²SCAN, on the faces, the cell without the guest is magnetic, which may be an artefact.", "So its faces are metastable, and the value of a guest that disturbs them is unsure by up to about 0.6 eV."]}}, "structure": {"about": "The lowest form at the boundary, relaxed in r²SCAN, in Å, from the guest outwards. The boundary is normal to z.", "cell": [[9.397, 6.233, 0.0], [-5.638, 6.233, 0.0], [0.0, 0.0, 24.167]], "atoms": "S 0.00 0.00 0.00; Co -1.84 0.64 0.91; Co 1.79 0.74 0.94; Si -0.03 0.27 -2.15; Co 0.03 -2.04 -1.08; Si 1.90 -1.66 0.41; Si -0.03 1.34 2.27; Si -1.98 -1.76 0.27; Si 2.08 1.88 -1.03; Si -2.15 1.82 -1.03; Si -0.03 -3.21 1.22; Si 1.82 -1.37 -2.67; Si 1.84 -0.40 2.96; Si -1.90 -1.51 -2.54; Si -1.90 -0.41 2.98; Si 3.70 0.02 0.06; Si -1.87 2.97 1.22; Co 1.84 0.91 -3.10; Co -1.91 0.85 -3.09; Si 1.83 3.04 1.21; Si -3.78 -0.01 0.06; Co -1.92 -2.64 2.37; Co 1.87 -2.67 2.40; Co -0.03 0.16 4.19; Si -0.03 -2.09 3.64; Co -0.03 3.60 2.39; Si 3.73 0.12 -2.20; Co 3.66 -2.06 -1.11; Si -3.80 0.11 -2.20; Si 3.70 1.30 2.21; Si -3.74 1.29 2.20; Co -3.87 -2.10 -1.12; Si 0.10 -4.43 -1.03; Si -0.02 4.61 0.31; Si -0.10 -3.05 -3.48; Si -0.04 1.47 -4.40; Co 1.84 -3.64 -2.39; Co 1.93 4.25 -1.15; Si -1.83 3.17 -3.45; Si 1.77 3.19 -3.47; Si -0.04 2.48 4.50; Co 3.73 2.59 -2.40; Si -3.82 -3.26 1.23; Si -0.01 4.73 -2.55; Si 1.84 -0.23 -5.18; Si -1.91 -0.23 -5.17; Co 1.85 -2.48 -4.64; Co -1.91 -2.47 -4.64; Co 3.71 0.17 4.18; Co -3.77 0.16 4.18; Si 3.73 -2.09 3.68; Si -3.79 -2.10 3.67; Co 3.71 3.57 2.41; Co 5.58 0.68 0.97; Si 1.85 0.75 5.37; Si -1.92 -4.93 2.20; Si -1.91 0.74 5.37; Co -5.63 0.75 0.99; Si 5.46 1.77 -1.04; Si 1.84 4.16 3.66; Si -5.68 -1.58 0.42; Si -3.71 -3.07 -3.47; Co -0.04 3.76 -4.65; Si 3.72 1.43 -4.47; Si -3.78 1.43 -4.47; Si -1.92 -3.75 4.47; Si -0.02 -1.92 -5.90; Si -0.02 -0.93 6.19; Si 3.72 2.47 4.48; Si -3.78 2.47 4.48; Si 5.60 -0.40 2.99; Co -0.04 0.34 -6.38; Si -5.67 -0.40 2.98; Si -1.89 -6.14 0.04; Si -5.70 -1.36 -2.68; Co 5.58 0.85 -3.14; Co -0.03 -3.18 5.65; Co -5.64 0.91 -3.16; Si -1.91 -5.94 -2.19; Co 1.85 3.06 5.66; Co -1.91 3.04 5.70; Si -1.92 -4.77 -4.41; Co 3.72 3.74 -4.65; Si -0.04 2.63 -6.71; Si 3.71 -1.92 -5.90; Si 3.72 -0.93 6.18; Si -3.80 -1.93 -5.90; Si -3.80 -0.93 6.18; Co 3.71 0.32 -6.42; Co -3.78 0.32 -6.41; Si 1.85 4.31 -5.90; Co -3.79 -3.19 5.69; Si 1.84 -2.62 6.88; Co -1.91 -6.06 4.18; Si -1.90 -2.62 6.88; Si 5.60 -0.24 -5.20; Co 1.85 -0.37 7.44; Co -1.91 -0.38 7.44; Si -5.67 -0.24 -5.20; Si -0.03 3.62 6.89; Si 5.60 0.74 5.37; Si -5.66 0.75 5.36; Si 1.84 -3.60 -6.72; Si -1.92 -3.60 -6.70; Si 1.84 0.90 -7.60; Si -1.91 0.89 -7.60; Si 1.84 1.95 7.61; Si 3.72 2.63 -6.72; Si -1.91 1.91 7.67; Si 1.85 5.31 6.18; Si -0.04 -0.77 -8.40; Co -0.04 -3.03 -7.89; Si 3.72 3.62 6.89; Si -0.11 0.21 8.63; Co 1.84 3.20 -7.89; Si -0.04 -4.28 7.60; Co -1.91 3.20 -7.90; Co -1.92 -5.90 -6.39; Si 3.73 -0.78 -8.42; Si -3.79 -0.78 -8.42; Co -3.79 -3.03 -7.90; Co -0.01 2.52 8.95; Co 5.61 -0.38 7.44; Co -5.67 -0.37 7.44; Si -3.72 0.19 8.61; Si 3.80 0.19 8.61; Si 5.60 0.89 -7.60; Si -5.67 0.90 -7.59; Si 1.84 -2.47 -9.10; Si -1.91 -2.46 -9.09; Si 5.61 1.91 7.67; Si 1.87 -1.48 9.42; Si -1.92 -1.34 9.54; Co 1.84 -0.22 -9.67; Si -0.03 3.77 -9.10; Co 1.82 -3.76 8.93; Co -1.89 -3.71 8.94; Co -1.91 -0.22 -9.70; Co 1.84 0.79 9.70; Co 3.70 2.47 8.93; Si 1.84 5.46 -8.41; Si 1.83 2.06 -9.86; Si -1.90 2.06 -9.87; Si -0.03 -2.97 9.89; Si 3.72 3.76 -9.10; Si -1.92 3.09 9.89; Si 1.84 3.26 9.89; Si -0.05 -4.17 -9.86; Si -1.99 -6.02 8.63; Si -0.05 4.89 9.54; Si -0.04 0.37 -10.87; Co 0.03 -0.78 10.99; Si -3.80 -3.14 9.89; Si -5.65 -1.48 9.42; Si 0.09 1.59 11.05; Co 5.61 -0.22 -9.70; Co -5.67 -0.22 -9.67; Co -5.67 0.79 9.70; Co -0.03 2.68 -11.12; Si 3.73 0.33 -10.86; Si -3.79 0.33 -10.86; Si 5.61 2.06 -9.87; Co 3.65 -0.84 10.94; Co -3.86 -0.84 10.94; Si 3.60 1.56 11.05; Co 1.84 -3.62 -11.10; Co -1.91 -3.56 -11.12; Si -3.92 1.56 11.05; Si 1.86 -1.28 -11.66; Si -1.92 -1.22 -11.77; Co 3.72 2.61 -11.10; Si -1.78 -4.64 11.05; Si -0.02 -2.88 -12.02; Co 1.91 5.45 10.99; Si -1.91 -5.87 -10.86; Si 1.86 3.35 -12.02; Si -1.93 3.29 -12.05; Si -3.81 -2.95 -12.05; Si -5.66 -1.28 -11.66; Si 5.59 -1.22 -11.77"}, "run_times": ["relaxations with the learned potential PET-MAD, which propose the guest's sites, 3 runs (96 to 180 atoms): 60 to 508 s each on 16 vCPUs (AMD EPYC, Intel Xeon).", "r²SCAN relaxation, 13 runs (96 to 180 atoms): 67 to 385 s each on 8 vCPUs (AMD EPYC).", "r²SCAN single point, with a search for lower electronic states, in the DFT code, 2 runs (96 atoms): 477 to 478 s each on 8 vCPUs (AMD EPYC).", "PBEsol stresses of the perfect crystal, for its lattice, in the DFT code (3 atoms): 6 s on 16 vCPUs (AMD EPYC).", "PBEsol single point, with a search for lower electronic states, in the DFT code, 2 runs (96 atoms): 164 to 176 s each on 8 vCPUs (AMD EPYC).", "RPBE stresses of the perfect crystal, for its lattice, in the DFT code (3 atoms): 6 s on 16 vCPUs (AMD EPYC).", "RPBE single point, with a search for lower electronic states, in the DFT code, 2 runs (96 atoms): 163 to 199 s each on 8 vCPUs (AMD EPYC).", "r²SCAN single point, with a search for lower electronic states, in the DFT code, 13 runs (180 atoms): 54 to 159 s each on one H200.", "r²SCAN single point, with a search for lower electronic states, in the DFT code, 2 runs (180 atoms): 97 to 174 s each on one H100.", "PBEsol single point, with a search for lower electronic states, in the DFT code, 5 runs (180 atoms): 21 to 41 s each on one H200.", "RPBE single point, with a search for lower electronic states, in the DFT code, 2 runs (180 atoms): 23 s each on one H200.", "r²SCAN relaxation, 6 runs (180 atoms): 24 to 51 s each on one H100.", "r²SCAN relaxation, 7 runs (180 atoms): 16 to 34 s each on one H200.", "RPBE single point, with a search for lower electronic states, in the DFT code, 3 runs (180 atoms): 40 to 75 s each on one H100."]}